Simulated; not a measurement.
{"formula": "RbKThCl6", "space_group": "P-31c", "property": "orbital make-up of the electronic states", "method": {"name": "r²SCAN+rVV10, with Löwdin's projections of the states", "program": "our DFT code", "known_error": "In our tests on 61 crystals, our DFT code and VASP agreed within 0.05 eV on a centre and 1 point on a share nine times in ten, but another choice of orbitals often changes a share by 10 to 60% of itself, and typically moves a centre by 0.1 eV, or by 0.3 for an early metal's d and 0.7 for a metal's p."}, "notes": ["Our DFT code projects the states on free atoms' orbitals, made orthogonal by Löwdin's method, and our own script averages over energy, so counts and shares are approximate.", "A shell's centre is the mean energy of the middle 80% of its filled states, over all its element's atoms, and its marks are the means around their 10% and 90% points. Its count includes its share of the bonds, so a formally empty shell has one too.", "Energies are from the valence-band top, and states are counted down to −12 eV, or −17 for Rb 4p, K 3p, Th 6d and Cl 3p. A shell may have gaps between its marks, so its centre is a mean and needn't be a level. Weight in a distant band can pull a mark far out, and the centre too.", "The shares of the highest filled and the lowest empty state are means over any states that are degenerate with them. Those within 0.3 eV can differ, since a flatter band nearby can outweigh that state.", "In reality the 5f states of Th are much changed by spin–orbit coupling and by correlation, which are left out, so their figures are only a rough guide.", "The rest of the states lies in shells that aren't named, such as most elements' outer s, or in no orbital, as between the atoms. Most metals' empty p shells aren't projected on, so their neighbours' counts and shares take in part of that weight.", "The d shell of Th is wide enough to take in part of the neighbours' states, so its weight in the filled states can be too high.", "The f shell of Th is empty in the free atom, so its count is mixed in from other states, and its weight in the filled states depends much on the projection.", "r²SCAN puts the empty f levels of Th too low, so their share of the lowest empty states can be too high.", "These states are calculated without spin–orbit coupling, which would split Rb 4p, Th 5f and Th 6d.", "The remaining notes are on the crystal's structure and ground state.", "The gap of a halide in r²SCAN+rVV10 is typically 25 to 35% too narrow, by our tests."], "values": {"filled_shells": {"Rb 4p": {"electrons_per_atom": 6.0, "centre_eV": -8.07, "lower_mark_eV": -8.1, "upper_mark_eV": -8.0}, "K 3p": {"electrons_per_atom": 6.0, "centre_eV": -10.8, "lower_mark_eV": -10.8, "upper_mark_eV": -10.8}, "Th 6d": {"electrons_per_atom": 2.0, "centre_eV": null, "lower_mark_eV": null, "upper_mark_eV": -1.2}, "Th 5f": {"electrons_per_atom": 0.6, "centre_eV": -0.6, "lower_mark_eV": -0.9, "upper_mark_eV": -0.3}, "Cl 3p": {"electrons_per_atom": 5.5, "centre_eV": -0.82, "lower_mark_eV": -1.8, "upper_mark_eV": -0.2}}, "shares_within_0.3_eV_of_the_valence_band_top_percent": {"Cl 3p": 99, "Th 5f": 1, "the rest": 1}, "shares_within_0.3_eV_of_the_conduction_band_bottom_percent": {"Th 5f": 96, "Cl 3p": 2, "the rest": 2}, "shares_of_the_highest_filled_state_percent": {"Cl 3p": 99, "Th 5f": 1, "the rest": 1}, "shares_of_the_lowest_empty_state_percent": {"Th 5f": 98, "the rest": 2}}, "structure": {"cell": {"a": 7.755, "c": 12.372}, "sites": [["Rb", "2b", 0, 0, 0], ["K", "2c", "1/3", "2/3", 0.25], ["Th", "2d", "2/3", "1/3", 0.25], ["Cl", "12i", 0.0406, 0.3852, 0.6279]], "relaxed_in": "r²SCAN+rVV10", "starting_structure": "a calculated one from the Alexandria database"}, "ground_state": {"method": "r²SCAN+rVV10", "program": "our DFT code", "energy_above_hull_meV_per_atom": 71, "magnetic_order": "none"}, "notes_on_the_results": {"notes": ["Part of Th 6d lies far down, among the s bands, which pull its lower mark down to −13.1 eV, and can pull its centre too, which comes out at −3.33 eV, so neither is given as a value.", "The highest energy at which Rb 4p holds most of the states is −8.03 eV, and the next band begins 6.05 eV above that. The highest energy at which K 3p holds most of the states is −10.78 eV, and the next band begins 2.65 eV above that."]}, "run_times": {"this_property": ["Our DFT code, r²SCAN+rVV10 single point with density of states (18 atoms, 48 k-points, 405-point k-mesh for the density of states): 19 s on 16 vCPUs (AMD EPYC)."]}}